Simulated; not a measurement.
{"formula": "RuO2", "space_group": "P4_2/mnm", "property": "the optical frequencies, with the atoms that move in each", "method": {"name": "lattice dynamics at Γ, starting from the crystal as relaxed in vdW-DF-cx", "program": "VASP 6.6.1", "run_in": "vdW-DF-cx", "as_run": ["VASP calculated the vibrations at Γ from displacements in vdW-DF-cx, for the relaxed crystal."], "in_general": "The harmonic frequencies at the zone centre of the primitive cell are calculated in the ground state's own method and magnetic order, for a metal or an insulator. They leave out the longitudinal shift, anharmonicity and the rest of the zone, so they can't show that a crystal is stable. Against 15 or more crystals' measurements, r²SCAN's and HSE06's highest frequency was typically 2 or 3% off, more if soft. Our DFT code gives the force constants, or VASP the forces on displaced atoms, from which our own scripts take them. The scripts impose the crystal's symmetry and the acoustic sum rule, and find the modes."}, "notes": ["VASP calculated the vibrations at Γ from displacements in vdW-DF-cx, for the relaxed crystal."], "values": {"lowest_optical_vibration_at_Γ_in_cm⁻¹": 170, "highest_vibration_at_Γ_without_the_longitudinal_shift_in_cm⁻¹": 713}, "structure": {"cell": {"a": 4.476, "c": 3.106}, "sites": [["Ru", "2a", 0, 0, 0], ["O", "4f", 0.3062, 0.3062, 0]], "relaxed_in": "vdW-DF-cx", "starting_structure": "a measured one from the Crystallography Open Database"}, "notes_on_the_results": {"notes": ["Optical vibrations at Γ in cm⁻¹, each with the element that has the largest share of its kinetic energy: 170 (100% O), 187 (92% Ru), 284 (×2, 97% Ru), 412 (100% O), 425 (×2, 84% O), 509 (×2, 100% O), 562 (76% O), 594 (92% O), 628 (100% O), 645 (×2, 90% O), 713 (100% O).", "Each element's frequency in cm⁻¹, if one of its atoms moved in every primitive cell, all in step, with the other atoms held, as a root mean square over sites and directions: Ru 271 and O 520. That leaves out the forces between an atom and its own copies, the nearest 3.1 Å away, so an atom that moved alone could be far faster. The root mean square of all the frequencies at Γ, with the three acoustic ones as zero, is 452 cm⁻¹."]}, "run_times": {"this_calculation": ["VASP, vdW-DF-cx forces in one displaced cell for Γ phonons, 5 runs (6 atoms, 1,408 k-points): 1.9 to 3.7 min each on 16 vCPUs, summing to 13 min."]}}